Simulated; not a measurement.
{"formula": "Na2YAcSe4", "space_group": "P2/m", "property": "electric field gradients and quadrupole couplings", "method": {"name": "r²SCAN+rVV10", "program": "dft", "known_error": "In our tests on 74 crystals, 83 quadrupole couplings of various elements lay typically 10% from the measured ones, and within 25% four times in five, though small ones can be far off."}, "notes": ["The gradients are for atoms at rest. Vzz is the tensor's principal value of largest size. A coupling is the size of eQVzz/h, for the isotope's tabulated quadrupole moment Q (Stone, IAEA, INDC(NDS)-0833, 2021). A site's number counts its element's sites in the structure's order.", "We haven't compared a gradient at Ac with measurement, so the known error doesn't cover it.", "The values leave out spin–orbit coupling.", "The remaining notes are on the crystal's structure and ground state.", "The gap in r²SCAN+rVV10 is typically 20 to 30% too narrow, by our tests.", "With spin–orbit coupling a gap in r²SCAN+rVV10 is usually too narrow, so it needn't be nearer the real one than the gap without."], "caution": "Some of these results are doubtful; see the notes after them.", "structure": {"cell": {"a": 7.32, "b": 4.298, "c": 7.47, "beta": 109.84}, "sites": [["Na", "1a", 0, 0, 0], ["Na", "1f", 0, 0.5, 0.5], ["Y", "1e", 0.5, 0.5, 0], ["Ac", "1g", 0.5, 0, 0.5], ["Se", "2m", 0.2638, 0, 0.7704], ["Se", "2n", 0.2552, 0.5, 0.233]], "relaxed_in": "r²SCAN+rVV10", "starting_structure": "a calculated one from the Alexandria database"}, "values": {"sites": {"Na1": {"Vzz_1e21_V_per_m2": 0.103, "asymmetry": 0.18, "Vzz_axis": "at 57° to its shortest bond (to Se)", "isotope": "23Na", "quadrupole_coupling_size_MHz": 0.26, "highest_NQR_line_MHz": 0.131}, "Na2": {"Vzz_1e21_V_per_m2": 0.137, "asymmetry": 0.7, "Vzz_axis": "at 74° to its shortest bond (to Se)", "isotope": "23Na", "quadrupole_coupling_size_MHz": 0.343, "highest_NQR_line_MHz": 0.185}, "Y": {"Vzz_1e21_V_per_m2": 1.7, "asymmetry": 0.5}, "Ac": {"Vzz_1e21_V_per_m2": 9.75, "asymmetry": 0.9}, "Se1": {"Vzz_1e21_V_per_m2": -5.46, "asymmetry": 0.49}, "Se2": {"Vzz_1e21_V_per_m2": 5.07, "asymmetry": 0.42}}}, "ground_state": {"method": "r²SCAN+rVV10", "program": "dft", "energy_above_hull_meV_per_atom": 24, "magnetic_order": "none"}, "notes_on_the_results": {"notes": ["Where the asymmetry is near 1, Vzz's sign and axis say little."]}, "run_times": {"this_property": ["r²SCAN+rVV10 single point with electric field gradients (8 atoms, 168 k-points): 30 s on 4 vCPUs (Intel Xeon)."]}}